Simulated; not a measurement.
{"title": "Selective deposition: binding and first reactions of Ti(NMe₂)₄ [tetrakis(dimethylamido)titanium] on bare Cu(111)", "notation": "A star marks what is bound to the surface. NMe₂ is dimethylamido.", "series": [{"series": "Selective deposition: Ti(NMe₂)₄ [tetrakis(dimethylamido)titanium] on each surface", "what_changes": "the surface"}, {"series": "Selective deposition: each precursor on bare Cu(111)", "what_changes": "the precursor"}], "method": {"slab": "The slab was cut from the bulk crystal, with 4 atomic layers. The lowest 2 are held at the bulk's places. For this record DFT relaxed all but the 32 held atoms of the slab's 64 (Cu₆₄), in a periodic cell of 10.07 by 10.07 Å at 120° (0.88 nm²) that is 27.5 Å high.", "dft": "Plane-wave PAW DFT, with a cutoff of 510 eV (around which the plane waves fade out), a 4×4 mesh of k-points shifted from Γ by 0.5 and 0.5 of a step, Gaussian smearing of 0.2 eV and a dipole correction. Each gas is one molecule in a box, at the same cutoff. Structures were converged on r²SCAN+rVV10's own forces, to 0.03 eV/Å unless a doubt says otherwise, by our optimiser, in which a learned potential only chooses the next point. Each energy is then a single point with a search for lower electronic states, magnetic ones included. The values in optB88-vdW, rev-vdW-DF2 and RPBE are such single points on r²SCAN+rVV10's structures, and not those methods' own minima or saddles. RPBE has no dispersion term, so can put a state that dispersion binds, as it does a large adsorbed molecule, far too high.", "search_for_poses": "Poses of the whole molecule were proposed by the learned potential PET-MAD-S 1.6.0 and another learned potential, from 240 starts and by brief heating. DFT relaxed 6 of the lowest. The bound state is the lowest that stayed whole, of those and of the reactions' own starts, and a lower one may exist.", "search_for_reactions": "The sorts of reaction were chosen by rule, from the molecule's groups and the face's sites. Each was searched with the potential PET-MAD (PET-MAD-S 1.6, learned from r²SCAN without spin), with D3(BJ) added, from many docked starts at a few sites of each kind and from the lowest poses, by climbing from half-made bonds and by driving them. DFT followed the likeliest paths of the likeliest sorts, going by their tops and by how firmly their products are held. A product is its own path's, and a lower one may lie at another site. A saddle has a negative curvature in DFT, and was followed down on both sides. No barrier was searched for between the gas, the bound state and a path's own start. A lower path, or another reaction altogether, may exist.", "warnings": "The optimiser's points go through the program's interface for dynamics, which can warn of a trajectory's energy whenever the search jumps to an unrelated structure. A real change of electronic state at a given structure shows against its single point, and is then listed as a doubt.", "states": "All of these are r²SCAN+rVV10's, unless a key names another method. An atom's number is its place in the cell, and a bonded neighbour is any atom within about 1.3 times the sum of the covalent radii, which at a saddle can be a mere contact. Energies count from the surface before the step, with any arriving gas far away. An imaginary wavenumber is from DFT's curvature along a direction that the optimiser's model gave, so its size is a lower limit. Where a molecule has no bound empty level, its LUMO is a state of its box. A d band's centre is taken from 10 eV below the Fermi level to 5 eV above. The dipole is the whole cell's, and is positive where its positive end is on top. Lists of vibrations hold the other atoms still, and so can give a smaller imaginary one. Positions are those of the molecule and the atoms that hold it, with the vacuum along +z."}, "known_errors": ["This method's transition states missed our check against measurements: r²SCAN+rVV10 put 18 of 19, mostly of small molecules on silicon and metals, lower against the gas than experiments do, and was off by 0.38 eV on average (76% of their mean size, or 3.7 decades in a rate at 250 °C), and rev-vdW-DF2 by 0.30 eV (59%). A second check judged r²SCAN+rVV10's mean errors by pass marks that we fixed beforehand. Its measurements are mostly of small molecules, and its desorptions mostly of weakly bound ones, near 200 K. The 55 free-energy barriers to desorption from metals were 22% off, mostly too high, which passes, but is no better than guessing one value for all (rev-vdW-DF2 was 30% off, mostly too low, and misses). Without Au and Ag r²SCAN+rVV10's error is 32%, which would miss. The 31 on bare oxides and graphite were 18% off, which passes (rev-vdW-DF2 was 29% off, and misses). The 20 prefactors of desorption were 1.5 decades off, mostly too high, which only just passes, but is no better than guessing one value for all. The 16 free-energy barriers to a first reaction on metals were 26% off, mostly too low, which misses (rev-vdW-DF2 was 26% off, mostly too low, and misses). The 14 free-energy barriers to a layer's decomposition on metals were 51% off, mostly too high, which misses, and is no better than guessing one value for all (rev-vdW-DF2 was 50% off, and misses). The worst was four times too high, in a perfect layer that left its fragments no free site, and 3 more layers gave no value. The 10 chances that a precursor reacts at a collision were 4.2 decades off, too high in 8, which misses, and is no better than guessing one value for all (rev-vdW-DF2 was 4.0 decades off, too high in 8, and misses). About half of those references are our estimates from the dose that saturates a face, whereas the calculation is for its best site. The 12 chances that H₂ or CH₄ reacts at a collision with a metal were 1.6 decades off, too high in 12, which passes (rev-vdW-DF2 was 1.0 decades off, too high in 10, and passes). The 43 full layers' densities were 27% off, which misses. On metals the outcome was right for 42 of 43 molecules that react on heating, and 18 of 27 that leave whole, which misses. Another 5 of its slowest cases hadn't ended. No rate was checked for a precursor of Mo, Ru or Hf, on a native oxide, or for any precursor on a layer.", "In r²SCAN+rVV10, 39 bound states moved by 0.02 eV on average (1% of the binding), and by 0.2 eV at most. The tops of 34 fastest reactions moved by 0.11 eV (11% of the barrier): four were lower by 0.1 to 0.5 eV, and three were higher, the worst by 0.8 and 1.2 eV. Once a slower reaction's top fell by 0.5 eV, which made it the fastest. Both searches share their potentials and their rules for sites, so they can miss the same path.", "Outside the rates, energies are electronic ones, extrapolated to no smearing, with no zero-point, thermal or entropy terms and no spin–orbit coupling. They hold for this slab and coverage, and the slab's size wasn't varied for this case.", "The face is one ideal slab, without steps, defects or impurities other than any that its description names, and it carries one such molecule in each cell.", "These are calculated steps on ideal slabs, and no forecast of whether or where a film grows, even where the methods agree. A rule that we built on such steps called 22 of 50 published cases of selective deposition rightly (44%), where always saying “no selectivity” gets 25."], "doubts": ["Some of these results are doubtful; see the notes after them."], "binding": {"value": {"quantity": "adsorption energy, which is negative where it binds. With its sign turned it's the barrier to desorption, if none lies in the way of adsorption", "eV": {"r²SCAN+rVV10": -1.53, "optB88-vdW": -1.19, "rev-vdW-DF2": -0.97, "RPBE": 1.78}, "agreement": "The slab's 3 methods with dispersion agree on the sign, and span 0.56 eV, or 37% of r²SCAN+rVV10's value. RPBE, without dispersion, has the opposite sign to r²SCAN+rVV10."}, "relaxed_poses_above_the_lowest_in_r²SCAN+rVV10_eV": "0.00, 0.00, 0.01, 0.01, 0.01, 0.01. These are the relaxations' own energies, before any search for a lower magnetic state.", "held_by": "2 bonds between its N and the face's Cu and 3 bonds between its Ti and the face's Cu", "shortest_distances_Å": {"its N to the face's Cu": 2.14, "its Ti to the face's Cu": 2.98}, "its_most_stretched_bond": "Ti–N, by 5%", "states": {"the surface alone": {"bonded_neighbours_Å": {"Cu50": "9 Cu at 2.50 to 2.52", "Cu51": "9 Cu at 2.50 to 2.52"}, "bader_charges_e": {"Cu50": -0.03, "Cu51": -0.03}, "work_function_eV": 4.93, "d_band_centres_from_the_fermi_level_eV": {"Cu50": -2.64, "Cu51": -2.64}, "dipole_e_Å": 0.0}, "the free molecule": {"bonded_neighbours_Å": {"Ti65": "N76 1.91, N94 1.91, N85 1.91, N67 1.91", "N76": "C75 1.44, C77 1.45, Ti65 1.91", "N94": "C93 1.44, C95 1.45, Ti65 1.91"}, "bader_charges_e": {"Ti65": 2.07, "N76": -1.22, "N94": -1.22}, "homo_lumo_gap_eV": {"r²SCAN+rVV10": 3.47}}, "the bound molecule": {"bonded_neighbours_Å": {"Cu50": "N94 2.14, 9 Cu at 2.53 to 2.71, Ti65 2.98", "Cu51": "N76 2.16, 9 Cu at 2.53 to 2.71, Ti65 3.00", "Ti65": "N67 1.91, N85 1.95, N94 2.01, N76 2.02, Cu50 2.98, Cu51 3.00, Cu62 3.10", "N76": "C75 1.46, C77 1.46, Ti65 2.02, Cu51 2.16", "N94": "C93 1.46, C95 1.47, Ti65 2.01, Cu50 2.14"}, "bader_charges_e": {"Cu50": 0.11, "Cu51": 0.11, "Ti65": 2.02, "N76": -1.18, "N94": -1.17, "sum over the atoms from the gas": 0.0}, "work_function_eV": 3.03, "dipole_e_Å": 0.93}}, "vibrations": {"method": "r²SCAN+rVV10, harmonic, with imaginary wavenumbers written as negative", "moving_atoms": "C8H24N4Ti", "zero_point_energy_less_the_reactants_eV": 0.07, "wavenumbers_per_cm": [3141, 3125, 3117, 3108, 3097, 3084, 3078, 3057, 2990, 2987, 2982, 2977, 2962, 2960, 2952, 2942, 2931, 2923, 2922, 2906, 2903, 2894, 2893, 2877, 1504, 1495, 1494, 1487, 1484, 1479, 1478, 1469, 1468, 1464, 1456, 1455, 1451, 1449, 1445, 1437, 1436, 1433, 1430, 1425, 1418, 1411, 1406, 1399, 1259, 1255, 1230, 1226, 1147, 1144, 1140, 1139, 1131, 1120, 1119, 1113, 1093, 1084, 1079, 1073, 1062, 1058, 1042, 1036, 971, 949, 916, 910, 581, 553, 545, 531, 431, 420, 408, 397, 375, 363, 349, 342, 329, 302, 289, 270, 253, 232, 216, 214, 201, 197, 194, 190, 186, 174, 165, 152, 144, 139, 103, 91, 89, 77, 65, 52, 44, 40, 23]}, "positions_Å": "Cu50 -1.25 7.96 12.43; Cu51 -2.55 10.21 12.43; Cu62 -3.81 7.99 12.22; Ti65 -2.60 8.66 15.00; C66 -5.45 8.39 15.51; N67 -4.25 7.68 15.10; C68 -4.50 6.26 15.11; H69 -6.18 8.43 14.68; H70 -5.92 7.88 16.36; H71 -5.23 9.41 15.82; H72 -4.70 5.91 16.14; H73 -3.67 5.68 14.70; H74 -5.39 6.02 14.50; C75 -1.53 11.45 14.99; N76 -2.66 10.62 14.55; C77 -3.88 11.34 14.94; H78 -1.61 11.69 16.05; H79 -0.57 10.98 14.78; H80 -1.54 12.41 14.43; H81 -4.77 10.87 14.51; H82 -3.84 12.37 14.55; H83 -3.97 11.39 16.03; C84 -3.15 8.10 17.94; N85 -2.35 8.76 16.93; C86 -1.27 9.47 17.59; H87 -3.96 7.52 17.50; H88 -3.60 8.84 18.63; H89 -2.54 7.43 18.55; H90 -0.60 9.95 16.88; H91 -1.67 10.26 18.25; H92 -0.68 8.80 18.22; C93 0.38 8.29 14.97; N94 -0.89 7.72 14.53; C95 -0.92 6.34 15.02; H96 0.51 8.18 16.05; H97 1.22 7.75 14.48; H98 0.48 9.33 14.68; H99 -0.91 6.31 16.12; H100 -1.80 5.80 14.65; H101 -0.05 5.79 14.65"}, "reactions": [{"sort": "scission of one of its C–H bonds", "equation": "Ti(NMe₂)₄ → C₈H₂₃N₄Ti* + H*, by C–H scission", "reacting_bonds": {"where_the_path's_search_began": "at a C bonded to three H and one N, over one Cu atom", "bonds_to_break": ["C66–H70"], "pairs_that_the_search_drew_together": ["H70–Cu60", "C66–Cu60"]}, "outcome": "One saddle was found on the path. DFT relaxed another start to a lower form of the product than the path's end, and that gives the reaction energy. No way to it was joined.", "doubts": ["Some of these results are doubtful; see the notes after them."], "values": [{"quantity": "barrier, from the bound molecule to the highest saddle", "eV": {"r²SCAN+rVV10": 0.97, "optB88-vdW": 0.96, "rev-vdW-DF2": 0.91, "RPBE": 0.86}, "agreement": "The slab's 3 methods with dispersion span 0.06 eV, or 6% of r²SCAN+rVV10's value."}, {"quantity": "energy of the highest saddle, from the reactants apart", "eV": {"r²SCAN+rVV10": -0.56, "optB88-vdW": -0.23, "rev-vdW-DF2": -0.06, "RPBE": 2.65}, "agreement": "The slab's 3 methods with dispersion agree on the sign, and span 0.50 eV, or 89% of r²SCAN+rVV10's value. RPBE, without dispersion, has the opposite sign to r²SCAN+rVV10."}, {"quantity": "reaction energy with all the products on the surface, from the reactants apart", "eV": {"r²SCAN+rVV10": -1.25, "optB88-vdW": -0.6, "rev-vdW-DF2": -0.5, "RPBE": 2.52}, "agreement": "The slab's 3 methods with dispersion agree on the sign, and span 0.75 eV, or 60% of r²SCAN+rVV10's value. RPBE, without dispersion, has the opposite sign to r²SCAN+rVV10."}], "states": [{"state": "the path's start", "is": "a minimum", "energy_eV": -1.52, "lengths_Å": {"C66–H70": 1.11, "H70–Cu60": 3.41, "C66–Cu60": 3.47}, "bonded_neighbours_Å": {"Cu60": "9 Cu at 2.51 to 2.55, Ti65 3.11", "C66": "H71 1.09, H69 1.10, H70 1.11, N67 1.45", "H70": "C66 1.11"}, "bader_charges_e": {"Cu60": -0.07, "C66": 0.36, "H70": 0.01, "sum over the atoms from the gas": 0.0}, "work_function_eV": 3.03, "dipole_e_Å": 0.93, "other_bonds_since_the_reactants": "Cu57–Ti65, Cu57–N85, Cu60–Ti65, Cu61–Ti65 and Cu61–N76 formed"}, {"state": "the saddle", "is": "a saddle", "energy_eV": -0.56, "lengths_Å": {"C66–H70": 1.76, "H70–Cu60": 2.91, "C66–Cu60": 3.26}, "imaginary_wavenumber_per_cm": 746, "bonded_neighbours_Å": {"Cu60": "9 Cu at 2.47 to 2.56, Ti65 3.07", "C66": "H71 1.09, H69 1.09, N67 1.33", "H70": "Cu59 1.72, Cu55 1.82"}, "bader_charges_e": {"Cu60": -0.12, "C66": 0.55, "H70": -0.23, "sum over the atoms from the gas": -0.01}, "work_function_eV": 2.98, "dipole_e_Å": 0.95, "other_bonds_since_the_reactants": "Cu55–H70, Cu57–Ti65, Cu59–H70, Cu60–Ti65, Cu61–Ti65 and Cu61–N76 formed"}, {"state": "the path's end", "is": "a minimum", "energy_eV": -1.12, "lengths_Å": {"C66–H70": 2.78, "H70–Cu60": 3.14, "C66–Cu60": 2.53}, "bonded_neighbours_Å": {"Cu60": "N67 2.18, 9 Cu at 2.47 to 2.64, Ti65 2.94", "C66": "H69 1.10, H71 1.10, N67 1.44, Cu59 2.14, Cu64 2.26", "H70": "Cu54 1.66, Cu55 1.73, Cu59 1.77"}, "bader_charges_e": {"Cu60": 0.1, "C66": 0.08, "H70": -0.32, "sum over the atoms from the gas": -0.56}, "work_function_eV": 3.1, "dipole_e_Å": 0.9, "other_bonds_since_the_reactants": "Cu54–H70, Cu55–H70, Cu57–Ti65, Cu59–C66, Cu59–H70, Cu60–Ti65, Cu60–N67, Cu61–Ti65 and 2 more formed"}, {"state": "the products together on the surface", "bonded_neighbours_Å": {"Cu60": "C66 2.07, 9 Cu at 2.49 to 2.59", "C66": "H69 1.10, H71 1.10, N67 1.45, Cu60 2.07", "H70": "Cu64 1.70, Cu52 1.73, Cu63 1.76"}, "bader_charges_e": {"Cu60": 0.1, "C66": 0.1, "H70": -0.32}, "work_function_eV": 3.1, "dipole_e_Å": 0.9}], "vibrations_at_its_top": {"method": "r²SCAN+rVV10, harmonic, with imaginary wavenumbers written as negative", "moving_atoms": "C8H24N4Ti", "zero_point_energy_less_the_reactants_eV": -0.14, "wavenumbers_per_cm": [3142, 3138, 3125, 3105, 3095, 3084, 3067, 3046, 3041, 3020, 2989, 2982, 2962, 2954, 2949, 2948, 2925, 2923, 2918, 2914, 2912, 2886, 2854, 1507, 1500, 1490, 1485, 1483, 1481, 1473, 1470, 1470, 1466, 1457, 1456, 1447, 1447, 1442, 1437, 1427, 1426, 1419, 1417, 1408, 1401, 1353, 1257, 1255, 1237, 1225, 1165, 1157, 1146, 1139, 1132, 1121, 1119, 1112, 1100, 1088, 1080, 1072, 1064, 1055, 1041, 1014, 970, 955, 947, 907, 732, 642, 575, 560, 545, 524, 437, 401, 373, 368, 359, 346, 330, 315, 312, 284, 265, 252, 239, 238, 218, 213, 204, 195, 184, 183, 171, 160, 143, 137, 121, 115, 96, 93, 75, 59, 49, 44, 37, 34, -752]}, "positions_Å": {"the saddle": "Cu55 5.02 1.44 12.14; Cu57 5.01 5.81 12.23; Cu59 7.54 1.46 12.14; Cu60 6.26 3.68 12.15; Cu61 7.56 5.81 12.45; Ti65 6.13 4.85 14.98; C66 6.85 1.83 14.77; N67 5.98 2.79 15.06; C68 4.73 2.32 15.63; H69 6.75 0.86 15.27; H70 6.35 1.01 13.30; H71 7.85 2.10 14.44; H72 4.01 2.09 14.83; H73 4.30 3.08 16.29; H74 4.90 1.41 16.22; C75 8.02 7.18 15.08; N76 7.84 5.83 14.54; C77 8.96 5.02 15.01; H78 9.02 7.55 14.82; H79 7.31 7.88 14.64; H80 7.91 7.18 16.18; H81 8.84 3.97 14.72; H82 9.07 5.10 16.10; H83 9.90 5.36 14.54; C84 3.22 5.33 15.16; N85 4.54 5.91 15.00; C86 4.48 7.34 15.23; H87 3.18 4.30 14.81; H88 2.48 5.89 14.55; H89 2.90 5.38 16.21; H90 5.47 7.80 15.23; H91 3.89 7.83 14.44; H92 3.99 7.56 16.19; C93 7.22 3.83 17.59; N94 6.38 4.80 16.92; C95 5.65 5.56 17.91; H96 7.82 3.26 16.88; H97 7.90 4.31 18.30; H98 6.60 3.11 18.16; H99 5.00 6.30 17.46; H100 5.03 4.90 18.54; H101 6.34 6.08 18.60", "the products together on the surface": "Cu52 6.28 12.37 12.17; Cu57 4.96 5.81 12.32; Cu58 3.76 8.00 12.24; Cu60 6.32 3.64 12.18; Cu62 6.33 8.05 12.40; Cu63 5.02 10.21 12.14; Cu64 8.83 3.62 12.12; Ti65 5.05 7.19 14.85; C66 6.50 4.64 13.98; N67 5.25 5.28 14.35; C68 4.35 4.32 14.99; H69 6.67 3.73 14.57; H70 10.04 2.96 13.12; H71 7.35 5.30 14.17; H72 4.21 3.44 14.35; H73 3.37 4.76 15.18; H74 4.78 3.99 15.95; C75 6.52 9.68 15.01; N76 6.68 8.31 14.51; C77 7.95 7.83 15.06; H78 7.39 10.29 14.72; H79 5.65 10.16 14.56; H80 6.44 9.69 16.10; H81 8.15 6.79 14.80; H82 7.95 7.93 16.16; H83 8.78 8.42 14.66; C84 2.12 7.22 15.15; N85 3.31 8.03 14.94; C86 3.00 9.41 15.25; H87 2.24 6.21 14.75; H88 1.26 7.66 14.62; H89 1.88 7.16 16.22; H90 3.88 10.05 15.21; H91 2.27 9.81 14.53; H92 2.56 9.49 16.25; C93 6.25 5.94 17.29; N94 5.30 6.88 16.75; C95 4.62 7.58 17.83; H96 6.78 5.40 16.50; H97 7.00 6.43 17.93; H98 5.75 5.19 17.93; H99 3.91 8.30 17.44; H100 4.07 6.87 18.47; H101 5.33 8.11 18.47"}, "notes_on_the_results": {"doubts": ["In the saddle the molecule comes within 2.7 Å of its periodic image, so the values are those of a crowded layer."]}}, {"sort": "scission of its Ti–NMe₂ bond", "equation": "Ti(NMe₂)₄ → Ti(NMe₂)₃* + NMe₂*", "reacting_bonds": {"where_the_path's_search_began": "with the molecule's Ti brought to a Cu atom bonded to nine Cu, and its N to a Cu atom bonded to nine Cu", "bonds_to_break": ["Ti65–N67"], "pairs_that_the_search_drew_together": ["Ti65–Cu60", "N67–Cu59"]}, "outcome": "One saddle was found on the path. The product has a lower form, which a learned potential found and DFT relaxed, and the way to it wasn't calculated. The reaction energy is that form's.", "doubts": ["Some of these results are doubtful; see the notes after them."], "values": [{"quantity": "barrier, from the bound molecule to the highest saddle", "eV": {"r²SCAN+rVV10": 0.68, "optB88-vdW": 0.7, "rev-vdW-DF2": 0.7, "RPBE": 0.81}, "agreement": "The slab's 3 methods with dispersion span 0.02 eV, or 3% of r²SCAN+rVV10's value."}, {"quantity": "energy of the highest saddle, from the reactants apart", "eV": {"r²SCAN+rVV10": -0.85, "optB88-vdW": -0.49, "rev-vdW-DF2": -0.28, "RPBE": 2.59}, "agreement": "The slab's 3 methods with dispersion agree on the sign, and span 0.57 eV, or 67% of r²SCAN+rVV10's value. RPBE, without dispersion, has the opposite sign to r²SCAN+rVV10."}, {"quantity": "reaction energy with all the products on the surface, from the reactants apart", "eV": {"r²SCAN+rVV10": -1.34, "optB88-vdW": -1.04, "rev-vdW-DF2": -0.81, "RPBE": 1.81}, "agreement": "The slab's 3 methods with dispersion agree on the sign, and span 0.53 eV, or 40% of r²SCAN+rVV10's value. RPBE, without dispersion, has the opposite sign to r²SCAN+rVV10."}], "states": [{"state": "the saddle", "is": "a saddle", "energy_eV": -0.85, "lengths_Å": {"Ti65–N67": 3.19, "Ti65–Cu60": 2.81, "N67–Cu59": 1.93}, "imaginary_wavenumber_per_cm": 131, "bonded_neighbours_Å": {"Cu59": "N67 1.93, 9 Cu at 2.50 to 2.70", "Cu60": "9 Cu at 2.48 to 2.53, Ti65 2.81", "Ti65": "N76 1.90, N94 1.91, N85 2.02, Cu55 2.73, Cu60 2.81, Cu56 2.90", "N67": "C68 1.45, C66 1.45, Cu59 1.93"}, "bader_charges_e": {"Cu59": 0.21, "Cu60": -0.17, "Ti65": 1.91, "N67": -1.11, "sum over the atoms from the gas": -0.04}, "work_function_eV": 3.18, "dipole_e_Å": 0.85, "other_bonds_since_the_reactants": "Cu55–Ti65, Cu56–Ti65 and Cu56–N85 formed"}, {"state": "the settled product", "bonded_neighbours_Å": {"Cu59": "N67 2.01, 9 Cu at 2.52 to 2.62", "Cu60": "9 Cu at 2.47 to 2.53", "Ti65": "N76 1.90, N94 1.90, N85 1.90, Cu56 2.65", "N67": "C68 1.46, C66 1.46, Cu59 2.01, Cu58 2.02"}, "bader_charges_e": {"Cu59": 0.18, "Cu60": 0.0, "Ti65": 1.92, "N67": -1.1}, "work_function_eV": 3.28, "dipole_e_Å": 0.81}], "notes_on_the_results": {"doubts": ["In the saddle the molecule comes within 2.3 Å of its periodic image, so the values are those of a crowded layer."]}}], "rates": {"about": "Rates are by transition-state theory, from each named method's energies on r²SCAN+rVV10's structures, with a value for each temperature. The spread is the range of the methods' logarithms. rev-vdW-DF2 and optB88-vdW are close kin, so their agreement shows little. Gases are ideal, with their translation, rigid rotation, symmetry number and spin. Calculated vibrations are r²SCAN+rVV10's harmonic ones, of the whole molecule and of the surface's light atoms that it engages. A small imaginary one counts as real, and any under 50 cm⁻¹ is raised to that. Every site is taken to cover 0.2 nm², to match the calculated one, to ignore its neighbours and to trap each molecule that strikes it while it's empty. Desorption follows from that by detailed balance. “At once” marks a constant over kT/h, about 10¹³ s⁻¹, where this theory fails and no spread is given. A reaction's rate is how fast an unreacted site is converted for good, if that were its only reaction. A product can fall back until its by-product leaves, or until a further step uses it up, which is assumed to take a second. Only the time that a site spends unreacted is counted, so a rate can exceed that step's. An H atom that splits off an arriving molecule on a metal is assumed not to return. The rate includes the wait for a molecule, so it can't exceed the collisions, and methods that all reach that limit may still differ on the barrier. Tunnelling, other conformers and a weakly bound molecule's free gliding are left out, so the spread isn't the whole error. These are single steps on an ideal face, and not rates of growth.", "celsius": [150, 250, 350, 450], "gas_pressure_Pa": 10, "log10_collisions_with_a_site_per_second": [4.2, 4.2, 4.1, 4.1], "the_whole_molecule": {"vibrations": "calculated", "entropy_of_adsorption_J_per_mol_K_at_250_C_and_1_bar": -261, "desorption": {"log10_prefactor_per_second_at_250_C": 21.6, "arrhenius_activation_energy_eV_at_250_C": {"r²SCAN+rVV10": 1.44, "optB88-vdW": 1.1}, "log10_rate_constant_per_second": {"r²SCAN+rVV10": [4.4, 7.7, 9.9, 11.5], "rev-vdW-DF2": [11.0, "at once", "at once", "at once"], "optB88-vdW": [8.5, 11.0, 12.7, "at once"], "spread": [6.6, null, null, null]}}, "log10_share_of_sites_taken_if_it_did_not_react": {"r²SCAN+rVV10": [-0.4, -3.5, -5.8, -7.4], "rev-vdW-DF2": [-6.8, -8.9, -10.3, -11.3], "optB88-vdW": [-4.2, -6.8, -8.5, -9.8], "spread": [6.4, 5.4, 4.5, 3.9]}}, "reactions": [{"equation": "Ti(NMe₂)₄ → C₈H₂₃N₄Ti* + H*, by C–H scission", "note": "By r²SCAN+rVV10 at 150 °C its H could return within a second, so its rate holds only if that H is carried off.", "vibrations": "calculated", "over_its_transition_state_from_the_bound_molecule": {"log10_prefactor_per_second_at_250_C": 13.6, "arrhenius_activation_energy_eV_at_250_C": {"r²SCAN+rVV10": 0.81, "rev-vdW-DF2": 0.75, "optB88-vdW": 0.8}, "log10_rate_constant_per_second": {"r²SCAN+rVV10": [3.9, 5.8, 7.0, 7.9], "rev-vdW-DF2": [4.6, 6.3, 7.5, 8.4], "optB88-vdW": [4.1, 5.9, 7.1, 8.0], "spread": [0.7, 0.5, 0.5, 0.5]}}, "log10_reverse_rate_constant_per_second": {"r²SCAN+rVV10": [5.1, 6.7, 7.8, 8.6], "rev-vdW-DF2": [8.1, 9.2, 9.9, 10.4], "optB88-vdW": [9.0, 9.8, 10.4, 10.8], "spread": [3.9, 3.1, 2.6, 2.2]}, "log10_chance_that_a_colliding_molecule_reacts_before_it_leaves": {"r²SCAN+rVV10": [-0.6, -2.0, -2.9, -3.6], "rev-vdW-DF2": [-6.4, -6.7, -6.9, -7.0], "optB88-vdW": [-4.4, -5.1, -5.6, -5.9], "spread": [5.8, 4.7, 4.0, 3.4]}, "log10_rate_per_site_per_second_if_it_were_the_only_reaction": {"r²SCAN+rVV10": [3.4, 2.2, 1.2, 0.6], "rev-vdW-DF2": [-2.2, -2.6, -2.8, -2.9], "optB88-vdW": [-0.2, -1.0, -1.4, -1.7], "spread": [5.6, 4.8, 4.0, 3.5]}}, {"equation": "Ti(NMe₂)₄ → Ti(NMe₂)₃* + NMe₂*", "note": "By r²SCAN+rVV10 at 150 °C its product mostly falls back, so its rate rests on the assumed further step, and would be higher if that is quicker, as when its parts move apart on the metal or one of them desorbs.", "vibrations": "calculated", "over_its_transition_state_from_the_bound_molecule": {"log10_prefactor_per_second_at_250_C": 12.2, "log10_rate_constant_per_second": {"r²SCAN+rVV10": [4.4, 5.9, 7.0, 7.7], "rev-vdW-DF2": [4.2, 5.7, 6.8, 7.5], "optB88-vdW": [4.2, 5.8, 6.8, 7.5], "spread": [0.2, 0.2, 0.2, 0.2]}}, "log10_rate_per_site_per_second_if_it_were_the_only_reaction": {"r²SCAN+rVV10": [-1.7, -4.5, -6.4, -7.9], "rev-vdW-DF2": [-7.8, -9.6, -10.7, -11.6], "optB88-vdW": [-5.1, -7.4, -8.9, -10.0], "spread": [6.1, 5.1, 4.3, 3.7]}}]}, "notes_on_the_results": {"doubts": ["The bound molecule comes within 2.5 Å of its periodic image, so its energy includes that contact."]}, "run_times": ["placing of the adsorbate's starts, by geometry alone: 8 s on 4 vCPUs (AMD EPYC).", "relaxations with a learned potential, and not DFT, 2 runs (101 atoms): 1 to 45 s each on one shared H100.", "anneals by molecular dynamics, and relaxations with a learned potential, and not DFT, 3 runs (101 atoms): 27 to 116 s each on one shared H100.", "search for poses with the learned potential PET-MAD-S 1.6.0 and D3 (101 atoms): 1,187 s on 16 vCPUs (Intel Xeon).", "r²SCAN+rVV10 relaxation, with the learned potential PET-MAD choosing the steps, 10 runs (64 to 101 atoms): 88 to 912 s each on 16 vCPUs (AMD EPYC).", "r²SCAN+rVV10 single point, with a search for lower electronic states, 10 runs (64 to 101 atoms): 512 to 1,606 s each on 16 vCPUs (AMD EPYC, Intel Xeon).", "r²SCAN+rVV10 relaxation of a molecule in the DFT code, with the learned potential PET-MAD choosing the steps (37 atoms): 49 s on 16 vCPUs (AMD EPYC).", "r²SCAN+rVV10 single point of a molecule in the DFT code, with a search for lower electronic states (37 atoms): 38 s on 16 vCPUs (AMD EPYC).", "search for the step's paths with the learned potential PET-MAD and D3(BJ), 2 runs (101 atoms): 3,161 to 3,217 s each on 16 vCPUs (AMD EPYC).", "r²SCAN+rVV10 search for saddles and their ends in the DFT code, with the learned potential PET-MAD choosing the steps, 2 runs (101 atoms): 3,151 to 5,722 s each on 16 vCPUs (AMD EPYC).", "a run of the DFT code that needed more memory, 13 runs (101 atoms): 258 to 811 s each on 16 vCPUs (AMD EPYC).", "r²SCAN+rVV10 single point, with a search for lower electronic states (101 atoms): 587 s on 32 vCPUs (AMD EPYC).", "rev-vdW-DF2 single point, with a search for lower electronic states, 3 runs (101 atoms): 209 to 464 s each on 32 vCPUs (AMD EPYC).", "optB88-vdW single point, with a search for lower electronic states (101 atoms): 226 s on 32 vCPUs (AMD EPYC).", "RPBE single point, with a search for lower electronic states, 2 runs (64 to 101 atoms): 202 to 400 s each on 16 vCPUs (AMD EPYC).", "rev-vdW-DF2 single point of a molecule in the DFT code, with a search for lower electronic states (37 atoms): 25 s on 16 vCPUs (AMD EPYC).", "optB88-vdW single point of a molecule in the DFT code, with a search for lower electronic states (37 atoms): 37 s on 16 vCPUs (AMD EPYC).", "RPBE single point of a molecule in the DFT code, with a search for lower electronic states (37 atoms): 12 s on 16 vCPUs (AMD EPYC).", "rev-vdW-DF2 single point, with a search for lower electronic states (64 atoms): 217 s on 16 vCPUs (AMD EPYC).", "optB88-vdW single point, with a search for lower electronic states, 3 runs (64 to 101 atoms): 224 to 803 s each on 16 vCPUs (AMD EPYC).", "rev-vdW-DF2 single points on 3 structures in the DFT code, with a search for lower electronic states, 2 runs (101 atoms): 733 to 783 s each on 32 vCPUs (AMD EPYC).", "optB88-vdW single points on 3 structures in the DFT code, with a search for lower electronic states, 2 runs (101 atoms): 669 to 700 s each on 32 vCPUs (AMD EPYC).", "RPBE single points on 3 structures in the DFT code, with a search for lower electronic states, 2 runs (101 atoms): 808 to 911 s each on 32 vCPUs (AMD EPYC).", "r²SCAN+rVV10 force constants by finite differences in the DFT code, 17 runs (37 to 101 atoms): 231 to 10,486 s each on 16 vCPUs (AMD EPYC, Intel Xeon).", "RPBE single point, with a search for lower electronic states, 2 runs (101 atoms): 202 to 246 s each on 32 vCPUs (AMD EPYC)."]}